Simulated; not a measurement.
{"formula": "MoO(P2O7)", "space_group": "P2_1/c", "property": "relaxed structure and formation energy", "method": {"name": "r²SCAN", "program": "dft", "known_error": "On oxides and halides in our tests, it missed measured formation enthalpies by 0.07 eV per atom and volumes by 1% on average. Its competing phases and elements may have used any of our builds. Put on one zero, their energies agreed within 0.13 meV per atom in nine of ten, but about one magnetic run in fifty ended in another state."}, "notes": ["In our tests the cohesive energies of 22 transition metals missed by 0.4 eV per atom on average, and a compound carries its elements' errors in proportion.", "A label such as P1 counts that element's sites, in the structure's order.", "The formation energy is relative to bcc Mo, black P (measured enthalpies usually start from red P or else from white P, which lies higher) and O₂ molecules.", "The relaxed crystal is itself among the listed phases, one from the Materials Project.", "The gap in r²SCAN is typically 20 to 30% too narrow, by our tests."], "values": {"formation_energy_eV_per_atom": -2.16, "energy_above_hull_meV_per_atom": 23, "cohesive_energy_eV_per_atom": 5.35, "band_gap_eV": 2.11, "gap_is_direct": true, "least_direct_gap_eV": 2.11, "density_g_per_cm3": 2.97, "volume_Å3_per_atom": 14.53, "magnetic_order": "none", "dimensions_of_bonding": 3, "is_polar": false, "nearest_neighbours_Å": {"P–O": 1.45, "Mo–O": 1.65}, "neighbours": {"Mo": "6 O (1 at 1.65 and 5 at 1.91 to 2.20 Å) [MoO₆ octahedron, uneven bonds, angles 79 to 101°]", "P1 and P2": "4 O at 1.45 to 1.61 Å", "O1": "1 Mo at 1.65 Å", "O2 and O8": "1 P at 1.49 to 1.53 Å and 1 Mo at 1.98 to 2.20 Å (P–O–Mo 139 to 145°)", "O3, O4 and O6": "1 P at 1.55 to 1.57 Å and 1 Mo at 1.91 to 1.95 Å (P–O–Mo 141 to 146°)", "O5": "1 P at 1.45 Å", "O7": "2 P at 1.58 and 1.61 Å (131° apart)"}, "lowest_mixture_of_other_formulas": [{"formula": "Mo2O3(PO4)2", "space_group": "Pnma", "share_of_atoms": 0.682, "formation_energy_eV_per_atom": -2.188, "structure_is_by_analogy": true}, {"formula": "P2O5", "space_group": "Pnma", "share_of_atoms": 0.318, "formation_energy_eV_per_atom": -2.118, "structure_is_from": "the Materials Project"}], "energy_above_that_mixture_meV_per_atom": 6}, "structure": {"cell": {"a": 4.84, "b": 12.853, "c": 10.963, "beta": 110.41}, "sites": [["Mo", "4e", 0.0961, 0.0639, 0.2827], ["P", "4e", 0.3187, 0.0945, 0.6173], ["P", "4e", 0.3879, 0.7401, 0.2046], ["O", "4e", 0.1071, 0.0458, 0.1355], ["O", "4e", 0.1068, 0.0968, 0.4811], ["O", "4e", 0.1968, 0.0394, 0.7135], ["O", "4e", 0.1998, 0.6691, 0.2625], ["O", "4e", 0.2245, 0.682, 0.6111], ["O", "4e", 0.4157, 0.1638, 0.3392], ["O", "4e", 0.3782, 0.2112, 0.6642], ["O", "4e", 0.3843, 0.5454, 0.87]], "relaxed_in": "r²SCAN", "before_relaxation": {"source": "a calculated one from the Materials Project", "space_group": "P2_1/c", "cell": {"a": 4.982, "b": 12.95, "c": 11.576, "beta": 110.34}, "sites": [["Mo", "4e", 0.0924, 0.0709, 0.2888], ["P", "4e", 0.3123, 0.0889, 0.6152], ["P", "4e", 0.4044, 0.7482, 0.2055], ["O", "4e", 0.0805, 0.0523, 0.1432], ["O", "4e", 0.1221, 0.0969, 0.4829], ["O", "4e", 0.1608, 0.0447, 0.7017], ["O", "4e", 0.2246, 0.6656, 0.2481], ["O", "4e", 0.24, 0.675, 0.6157], ["O", "4e", 0.369, 0.1842, 0.33], ["O", "4e", 0.4055, 0.2037, 0.661], ["O", "4e", 0.4139, 0.5256, 0.8659]]}}, "notes_on_the_results": {"notes": ["DFT reaches this structure both by itself and after a learned potential has taken the relaxation's first steps. No distortion of lower symmetry was looked for, except any that an order of spins or orbitals brings, so the crystal may be unstable against one.", "The hull is built from a list of measured and predicted phases of these elements, in the same method. Most of those were relaxed by a learned potential and then loosely by DFT, which in a few left the potential's cell as it was. Where a further search of such a phase's structure and magnetic order ended lower and lowers the hull, that result counts.", "Through its 6 O, Mo shares corners with 5 P. Through its 4 O, P1 shares corners with 3 Mo and 1 P (P–O–P 131°). Through its 4 O, P2 shares corners with 2 Mo and 1 P (P–O–P 131°).", "The crystal lies 23 meV per atom above another structure of this formula, one from the Materials Project in space group P2_12_12. That structure has a formation energy of −2.183 eV per atom and 12.8 Å³ per atom, and is listed with 22 atoms in its primitive cell. On its own mesh of k-points, that structure's gap is 4.0 eV in r²SCAN.", "No moments survive from a start with parallel spins.", "The band gap is direct, at Γ."]}, "run_times": {"relaxation_and_ground_state": ["The learned potential PET-MAD, first guess at the structure, which DFT may not use (44 atoms): 17 s on 4 vCPUs (AMD EPYC).", "r²SCAN single point, 3 runs (44 atoms): from 21 s (20 k-points, spin-polarised) to 22 s (64 k-points) on 16 vCPUs (Intel Xeon), summing to 64 s.", "r²SCAN relaxation, 2 runs (44 atoms): 21 s (20 k-points, 9 steps) and 38 s (8 k-points, 10 steps) on 16 vCPUs (Intel Xeon).", "r²SCAN single point with band energies, 2 runs (44 atoms, 20 k-points): 5 s (bands at 5 k-points) and 13 s (bands at 57 k-points) on 16 vCPUs (AMD EPYC).", "Together these used 39 vCPU-minutes."]}}